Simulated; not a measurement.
{"formula": "Cu3Si", "space_group": "Pmmn", "property": "vacancy", "of": {"defect": "Cu vacancy", "site": ["Cu", "2a", 0.25, 0.25, 0.1528], "charge": 0}, "method": {"name": "r²SCAN supercell, relaxed in a fixed cell", "program": "dft", "known_error": "In 25 pure metals the vacancy's energy was 0.3 eV from the measured one on average and up to 1.1 eV off; no alloy or metallic compound was checked, and of magnetic compounds only two oxides, whose O vacancies were 0.3 and 0.9 eV too high."}, "notes": ["It is in a supercell of 64 atoms that repeats every 9.6 Å.", "In the compound the chemical potential of Cu is at most its element's, and wherever it is lower, the vacancy costs less by as much.", "An element's sites are numbered in the order in which the structure lists them."], "structure": {"origin_choice": 2, "cell": {"a": 4.083, "b": 5.134, "c": 4.44}, "sites": [["Cu", "2a", 0.25, 0.25, 0.1528], ["Cu", "4e", 0.25, 0.0008, 0.666], ["Si", "2b", 0.25, 0.75, 0.1816]], "relaxed_in": "r²SCAN", "starting_structure": "a calculated one from the Alexandria database"}, "values": {"formation_energy_with_its_atom_put_in_its_element_eV": 0.6, "the_same_with_no_atom_moved_eV": 0.7, "element_as": "fcc Cu (space group Fm-3m)", "change_of_net_moment_muB": 0.0}, "ground_state": {"method": "r²SCAN", "program": "dft", "energy_above_hull_meV_per_atom": 12, "magnetic_order": "none"}, "notes_on_the_results": {"notes": ["Of the sites that DFT relaxed, the cheapest is Cu1.", "Relaxing moves the nearest atoms: 8 Cu by 0.05 Å inwards on average; 4 Si by 0.02 Å inwards on average.", "The final run's finer k-points raised the vacancy's energy by 0.11 eV, which is included. A learned potential (PET-OMat) gave DFT its first guesses, and found no other low minimum by pushing the atoms around this vacancy. Also relaxed: Cu2, 0.07 eV higher (its largest move is Cu's 0.08 Å)."]}, "run_times": {"this_property": ["The learned potential PET-OMat, relaxations of a supercell with a vacancy (63 atoms, 2 defect positions): 33 s on 16 vCPUs (AMD EPYC).", "r²SCAN relaxation in a fixed cell, 3 runs (3×3×3 k-mesh, 4 steps): from 61 s (64 atoms) to 76 s (63 atoms) on 16 vCPUs (AMD EPYC), summing to 3.4 min.", "r²SCAN single point, 9 runs: from 15 s (8 atoms, 1,728 k-points) to 6.6 min (63 atoms, 6×6×6 k-mesh) on 16 vCPUs (AMD EPYC), summing to 22 min.", "r²SCAN single point (8 atoms, 216 k-points): 12 s on 4 vCPUs (AMD EPYC).", "Together these used 6.9 vCPU-hours.", "Its runs, timed or not, include those on the perfect crystal, but not any shared ones behind its element's energy."]}}